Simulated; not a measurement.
{"formula": "MnFePd4Ga2", "space_group": "P4/mmm", "property": "Bader charges", "method": {"name": "r²SCAN, with Bader's analysis of the density", "program": "our DFT code", "known_error": "In our tests on over 100 crystals, our DFT code's and VASP's mean charges of an element differed by 0.01 e in the median, and by about 0.3 e at most, in perchlorates, where our DFT code's match a calculation with all the electrons."}, "notes": ["Sites are numbered by element in the order of the structure's list, and are given only where an element's atoms differ by 0.05 e or more.", "A Bader charge is not an oxidation state: in a salt it's usually smaller, and in an alloy it also counts how the atoms share the space.", "Our own script averages the atoms' charges, and gives any maximum of the density on a bond between two like atoms of a non-metal or metalloid to those atoms.", "Electrons between the atoms, as in an electride, count as an atom's unless the density has a maximum there.", "The remaining notes are on the crystal's structure and ground state.", "r²SCAN puts the magnetic metals Cr, Fe and Co too low in energy beside many of their compounds, so one that has been made can seem unstable, most of all where that element is among its competing phases.", "r²SCAN can give a metal moments that are too large, or that the real one lacks, and can choose the wrong order."], "values": {"mean_charges_e": {"Mn": 0.91, "Fe": 0.72, "Pd": -0.65, "Ga": 0.48}, "charges_of_unlike_sites_e": {"Ga1": 0.52, "Ga2": 0.44}, "mean_basin_volumes_Å3": {"Mn": 10.8, "Fe": 10.8, "Pd": 17.1, "Ga": 12.5}}, "structure": {"cell": {"a": 4.394, "c": 5.963}, "sites": [["Mn", "1a", 0, 0, 0], ["Fe", "1d", 0.5, 0.5, 0.5], ["Pd", "4i", 0, 0.5, 0.2569], ["Ga", "1b", 0, 0, 0.5], ["Ga", "1c", 0.5, 0.5, 0]], "relaxed_in": "r²SCAN", "starting_structure": "a calculated one from the Open Quantum Materials Database"}, "ground_state": {"method": "r²SCAN", "program": "our DFT code", "energy_above_hull_meV_per_atom": 59, "magnetic_order": "ferromagnetic"}, "run_times": {"this_property": ["Our DFT code, r²SCAN single point with Bader charges (8 atoms, 768 k-points, spin-polarised): 4.0 min on 4 vCPUs (Intel Xeon)."]}}